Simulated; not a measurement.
{"formula": "Ag3Zn7", "space_group": "C2/m", "property": "optical response and colour of a metal", "method": {"name": "r²SCAN", "program": "dft", "known_error": "In our tests on 21 metals, its reflectance near 633 nm missed the measured one by 4 percentage points in the median, but by 19 to 28 in copper, TiN and AuAl₂, and in an earlier test by 38 in VN."}, "notes": ["The spectrum is that of independent particles, without local fields or spin–orbit coupling. The free electrons' damping isn't calculated, but taken as 0.1 eV. The transitions between bands are smeared by 0.1 eV, and their lifetimes, which would smooth peaks and dips, are left out.", "A reflectance is a flat surface's at normal incidence, and the colour is that of its mirror reflection in daylight. They and ε are means over polarisations. The film is free-standing and has that mean ε, and the sunlight is AM1.5G. The sphere is far smaller than the wavelength, and a value for a range is a mean over photon energy.", "r²SCAN puts the filled d bands of Ag too high, so any transitions from them begin too low, in a true metal by some tenths of an eV.", "The lowest plasmon is taken as the first energy at which ε₁ rises through zero with an ε₂ under 2, or under 5 if that zero is sharp. The strongest peak of energy loss can lie far higher. Over 8 eV ε₁ often grazes zero, so the plasmon can be many eV wide, and another zero could have counted. Its energy hasn't been tested against measurement."], "values": {"unscreened_plasma_energy_of_free_electrons_eV": 8.82, "least_unscreened_plasma_energy_over_polarisations_eV": 8.47, "polarisation_of_plasmon_and_onset": "none, as they are those of the mean ε", "lowest_plasmon_eV": 10.79, "interband_onset_eV": null, "reflectance_percent": {"450 nm": 77, "550 nm": 77, "633 nm": 78, "650 nm": 78}, "permittivity_at_633_nm": {"ε1": -23, "ε2": 20}, "interband_ε2": {"0.5 eV": 43, "0.75 eV": 17, "1 eV": 20, "1.25 eV": 28, "1.5 eV": 27, "2 eV": 18, "3 eV": 7.5, "5 eV": 2.5}, "plasmonic_quality_−ε1/ε2_at_633_nm": 1.1, "colour_CIELAB": {"L*": 90, "a*": 1, "b*": 0, "C*": 1}, "sunlight_absorbed_by_an_opaque_piece_percent": 19, "daylight_through_a_10_nm_film_percent": 19, "width_of_hyperbolic_range_eV": 0.0, "absorption_of_a_small_sphere_in_water_um2_per_um3": {"400 to 700 nm": 9.7, "700 to 1350 nm": 2.3}, "mean_interband_ε2_from_800_to_2500_nm": 25}, "structure": {"cell": {"a": 14.157, "b": 3.914, "c": 5.521, "beta": 102.55}, "sites": [["Ag", "2a", 0, 0, 0], ["Ag", "4i", 0.1963, 0, 0.604], ["Zn", "2c", 0, 0, 0.5], ["Zn", "4i", 0.2007, 0, 0.1], ["Zn", "4i", 0.3992, 0, 0.1976], ["Zn", "4i", 0.4008, 0, 0.6984]], "relaxed_in": "r²SCAN", "starting_structure": "a calculated one from the Alexandria database"}, "ground_state": {"method": "r²SCAN", "program": "dft", "energy_above_hull_meV_per_atom": 39, "magnetic_order": "none"}, "notes_on_the_results": {"notes": ["The free electrons' plasma energy is 8.82 eV (9.1 along b, 8.9 nearly perpendicular to the ab plane and 8.5 at 4° from a). With the transitions between bands, the lowest plasmon lies at 10.79 eV, where the mean ε₁ rises through zero and ε₂, with the free electrons' part, is 1.4.", "Up to 8 eV, the mean ε₂ of the transitions between bands has a local peak of 29 at 1.3 eV. It is already over 1 at 0.3 eV, the lowest energy that is looked at, so no onset is given. A clear window, in which it stays under 1 just above the plasmon, is looked for only where the plasmon lies under 5 eV.", "The absorption of a small sphere of it in water has no strong, clear peak between 0.5 and 5 eV, but rises to 204 μm² per μm³ by 5 eV. The sphere's plasmon needs ε₁ near −3.5 and a small ε₂."]}, "run_times": {"this_property": ["r²SCAN single point with independent-particle optics (10 atoms, 392 k-points, 196-point k-mesh for the optics, 118 bands, k·p interpolation between the k-points): 2.8 min on 4 vCPUs (AMD EPYC)."]}}